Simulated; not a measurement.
{"formula": "Cs2RbBiF6", "space_group": "Fm-3m", "property": "point defect", "of": {"defect": "Bi vacancy"}, "method": {"name": "r²SCAN supercell at one k-point, searched from several starting structures in PBEsol, corrected for its size, and set against HSE06's band edges", "program": "VASP 6.6.1, with our DFT code for the band edges and the permittivity, and pydefect 0.10.1 for the correction"}, "notes": ["The band edges are HSE06's, by our DFT code, 6.1 eV apart. Aligned by the mean electrostatic potential, HSE06's valence-band top lies 0.66 eV below r²SCAN's, and its conduction-band bottom 0.18 eV above r²SCAN's, whose gap is 5.26 eV with the supercell's settings. These values leave out spin–orbit coupling, which narrows the ground state's gap by 0.78 eV. Unless it is said below, a deep level stays put while those edges move, so its depth changes by that edge's shift.", "The remaining notes are on the crystal's structure and ground state.", "A real form can lie above another if it is made at high pressure or temperature. DFT can also misrank two forms, as r²SCAN puts rutile above anatase, and hcp Co above bcc.", "Without spin–orbit coupling, the gap in r²SCAN of a compound of Pb, Bi or Po can be far wider than the real one, as it is in PbTe and Bi₂Te₃.", "With spin–orbit coupling a gap in r²SCAN is usually too narrow, so it needn't be nearer the real one than the gap without."], "caution": "Some of these results are doubtful; see the notes after them.", "structure": {"cell": {"a": 9.813}, "sites": [["Cs", "8c", 0.25, 0.25, 0.25], ["Rb", "4a", 0, 0, 0], ["Bi", "4b", 0.5, 0.5, 0.5], ["F", "24e", 0.2703, 0, 0]], "relaxed_in": "r²SCAN", "starting_structure": "a measured one from the Crystallography Open Database"}, "values": {"stable_charges": null, "transition_levels": null, "formation_energy_with_fermi_level_at_valence_band_top_eV": null, "formation_energy_with_fermi_level_in_mid_gap_eV": null}, "ground_state": {"method": "r²SCAN", "program": "our DFT code", "energy_above_hull_meV_per_atom": 19, "magnetic_order": "none"}, "notes_on_the_results": {"notes": ["By its imaginary polar vibration the perfect crystal would distort at 0 K, and these numbers are for the undistorted form.", "Charges from +1 to −3 were calculated, in a supercell of 50 atoms whose images lie 9.8 Å apart. There, at one mean-value k-point, away from Γ, VASP relaxed six defect structures with PBEsol, and then, with r²SCAN, the best at each charge that the defect held. A relaxation stops, often at its first step in the second functional, once it is predicted to gain under 4 meV more in the first or 8 meV in the second, and that gain is counted. One that runs out of steps may have up to 50 meV left. The size correction (after Kumagai and Oba) uses a static permittivity taken as 61. In our DFT code's perturbation theory with r²SCAN a polar vibration is imaginary, at 47i cm⁻¹, so the crystal has no static permittivity of its own, and that vibration is taken as real and very soft.", "The defect's levels aren't settled, since at a charge of −1 and −3 the whole cell rearranged. Started from the same rearrangement, the perfect supercell falls by 1.17 eV in PBEsol, so at the search's rough settings the crystal itself isn't stable.", "These further numbers aren't settled. A state at a charge of −3 isn't counted, since the whole cell rearranged. r²SCAN has only that state, and so no level. The formation energy in mid-gap is then −4.74 eV, under the conditions of growth that favour the defect most.", "The remaining notes are on the crystal's structure and ground state.", "The crystal lies 19 meV per atom above another structure of this formula, one from Alexandria in space group P2_1/c."], "on_the_method": {"known_error": "This sort of defect wasn't checked systematically, but donors' levels deeper than 0.1 eV were 0.4 eV from measured ones on average, and anion vacancies' 0.6 eV; formation energies were 0.5 eV off for Schottky and Frenkel pairs, nearly all in halides, and a like calculation of neutral oxygen vacancies was 0.8 eV off."}}, "run_times": {"this_property": ["Our DFT code, r²SCAN single point (10 atoms, 4×4×4 k-mesh): 6 s on 4 vCPUs (AMD EPYC).", "Our DFT code, HSE06 single point with band energies (10 atoms, 3×3×3 k-mesh, bands at 2 k-points): 30 s on 16 vCPUs (Intel Xeon).", "Our DFT code, r²SCAN single point with band energies (10 atoms, 5×5×5 k-mesh, bands at 4 k-points): 9 s on 4 vCPUs (Intel Xeon).", "Our DFT code, r²SCAN DFPT Γ-point phonons, permittivity and Born charges with their ground state (10 atoms, 4×4×4 k-mesh, further k-points of its own for the field's response): 22 s on 16 vCPUs (AMD EPYC).", "pydefect, finite-size charge corrections, 7 runs: 2 to 3 s each on 4 vCPUs (AMD EPYC), summing to 20 s.", "Its runs, timed or not, include those on the perfect crystal, and any on an element, but not those behind its hull of competing phases."]}}